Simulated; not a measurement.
{"material": "amorphous Mo₈₀Si₂₀", "nominal_atomic_percent": {"Mo": 80, "Si": 20}, "how_its_cells_were_made": "The learned potential PET-MAD-S 1.6 cooled 6 melts of about 100 atoms (starting temperature 2400 to 2800 K) at 27 to 30 K/ps, with its pressure corrected to DFT's, to 45% of their starting temperature, and then to 300 K in a few ps. VASP, in r²SCAN at one k-point, without spin, then relaxed each glass's atoms and volume at 0 K. So fast a quench leaves more disorder than a real glass has, and the composition may really crystallise or unmix.", "cell": "Number 5 of 6. One cell's values scatter about the glass's.", "atoms_in_the_cell": {"Mo": 80, "Si": 20}, "structure": {"method": "A learned potential's quench, relaxed in r²SCAN by VASP.", "cubic_cell_side_angstrom": 11.536, "positions_angstrom": {"Mo": [[2.44, 3.31, 4.21], [11.48, 0.06, 2.97], [2.35, 3.73, 1.72], [7.51, 1.82, 6.3], [11.47, 8.62, 7.21], [7.12, 6.14, 8.84], [4.84, 5.24, 4.47], [10.37, 6.71, 0.6], [4.24, 9.83, 8.67], [4.38, 2.03, 3.18], [5.4, 6.48, 0.09], [5.18, 6.83, 6.89], [6.76, 8.72, 6.91], [9.47, 5.86, 9.9], [1.45, 9.68, 9.34], [5.37, 3.52, 1.31], [0.24, 2.07, 4.58], [0.9, 6.89, 9.86], [9.09, 5.58, 2.73], [1.26, 2.72, 10.44], [8.86, 10.59, 6.73], [7.24, 10.63, 1.49], [4.65, 10.57, 2.79], [0.29, 11.27, 6.2], [0.85, 1.31, 8.28], [8.13, 3.3, 9.37], [4.76, 2.45, 5.83], [7.4, 9.48, 9.22], [11.49, 4.61, 2.74], [6.52, 5.99, 2.56], [3.81, 7.99, 2.75], [11.43, 7.52, 2.77], [6.1, 11.25, 7.24], [7.25, 10.3, 4.56], [9.66, 2.31, 2.74], [10.61, 9.63, 4.44], [3.19, 7.89, 10.74], [10.01, 1.98, 7.23], [8.49, 8.16, 3.01], [10.2, 1.54, 10.19], [3.16, 10.41, 0.15], [6.99, 1.46, 3.36], [5.55, 9.48, 11.37], [1.83, 6.62, 1.21], [6.02, 4.34, 7.29], [5.63, 3.79, 10.25], [9.48, 0.8, 4.97], [3.58, 0.45, 7.35], [2.81, 7.67, 7.78], [1.89, 5.87, 3.88], [5.47, 0.3, 10.11], [7.62, 5.07, 0.07], [9.16, 7.7, 7.93], [0.22, 4.21, 6.06], [7.65, 6.14, 5.48], [10.46, 10.86, 8.66], [3.58, 2.85, 8.75], [10.25, 9.6, 1.39], [7.66, 1.91, 0.25], [3.51, 1.96, 0.01], [2.46, 0.69, 2.17], [1.5, 8.7, 4.8], [3.16, 4.78, 11.09], [2.62, 0.23, 4.71], [1.68, 4.72, 8.39], [9.3, 3.69, 4.81], [3.24, 4.85, 6.43], [8.97, 4.69, 7.17], [9.85, 3.66, 0.37], [0.41, 2.18, 1.26], [7.99, 7.92, 0.28], [4.14, 5.72, 9.03], [1.71, 9.61, 2.46], [8.71, 10.73, 10.91], [10.83, 3.81, 9.03], [0.54, 11.37, 11.24], [10.3, 8.72, 10.16], [4.4, 9.5, 5.55], [8.0, 0.74, 8.9], [10.5, 6.49, 5.18]], "Si": [[3.99, 5.55, 2.08], [0.82, 8.74, 0.19], [2.74, 0.44, 9.74], [9.88, 0.65, 0.97], [2.26, 9.94, 6.84], [6.16, 8.45, 2.04], [1.27, 6.56, 6.24], [6.03, 7.84, 4.47], [6.79, 3.78, 4.75], [5.43, 0.78, 1.1], [0.5, 4.86, 11.52], [2.18, 2.44, 6.49], [5.88, 2.03, 8.27], [3.48, 7.23, 5.17], [7.66, 3.64, 2.21], [5.24, 0.23, 4.9], [9.0, 11.06, 3.0], [5.47, 7.85, 9.43], [8.82, 8.36, 5.51], [11.03, 6.06, 7.81]]}}, "density": {"method": "The volume that VASP's r²SCAN gave after the learned potential's quench.", "known_error": "Against 31 measured amorphous metals it was 3% high on average, and its root-mean-square error in a change was 9%.", "g_per_cm3": 8.91}, "resistivity": {"method": "Calculated by the Kubo–Greenwood formula, in r²SCAN without spin, by our plane-wave PAW DFT code, at 500 eV on a shifted 3×3×3 mesh. The formula's delta function is broadened to a half-width of 0.1 eV at 1/e of its height. The conductivity is averaged over the axes. The structure is VASP's relaxed one, with no thermal motion, so the temperature enters only by the Fermi function. Spin–orbit coupling, localisation beyond the cell, and a real sample's impurities, voids and surfaces are left out.", "known_error": "It narrowly missed our bar on 93 measured amorphous metals with under 40% of Mn, Fe and Co. It was about 10% low on average, and the root-mean-square error of the logarithm was 26% (32% among films), against 53% for one constant. By a split made afterwards, the 71 that are based on transition metals give 21% against 28%, with 83% of clearly different pairs in the right order, where our bar is 85%. All ten that measure over 300 µΩ cm came out at 0.4 to 0.7 of that. Only one of the 93 held nitrogen, and none was a boride or phosphide of an early transition metal.", "at_300_k_microohm_cm": 128.0, "at_other_broadenings_microohm_cm": {"0.05 eV": 116.0, "0.2 eV": 134.0, "0.4 eV": 130.0}, "notes_on_the_results": {"cautions": ["Among the checked alloys that were calculated at 100 to 200 µΩ cm, one constant did as well as this method (22%), so a small difference from another such alloy may not be real."]}}, "density_of_states": {"method": "Our sums over the same levels, in r²SCAN without spin, by our plane-wave PAW DFT code, each broadened by exp(−x²/s²) with s = 0.15 eV, and counting both spins.", "known_error": "It wasn't checked against measurements. A measured Sommerfeld coefficient is larger than the bare one, by the electrons' coupling to vibrations and spins.", "at_the_fermi_level_per_ev_and_atom": 0.71}, "run_times": ["r²SCAN ground state and Kubo–Greenwood sums in our DFT code (100 atoms): 190 s on 16 vCPUs (AMD EPYC)."]}